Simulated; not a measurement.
{"formula": "Ni5Pt2Ga2", "space_group": "C2/m", "property": "magnetic ground state among collinear orders", "method": {"name": "r²SCAN", "program": "dft", "known_error": "On metals of V to Ni other than oxides and halides in our tests, it told rightly whether a magnet has a net moment or is an antiferromagnet in 82 of 96, made strong magnets' net moments 14% too large on average, and gave moments to 13 of 22 that have no magnetic order. Its competing phases and elements may have used any of our builds. Put on one zero, their energies agreed within 0.13 meV per atom in nine of ten, but about one magnetic run in fifty ended in another state."}, "notes": ["The moments are spins alone, and a site's is that within a sphere whose radius is about 0.4 of its atom's shortest bond.", "A label such as Ni1 counts that element's sites, in the structure's order.", "The values with spin–orbit coupling rest on a further run, with no atom moved and the spins started along c. All the others leave it out.", "Moments that are too large can reverse the polarisation's sign, as they do in iron.", "In our tests r²SCAN made most magnetic metals' net moments too large, a few by over half. A weak moment can be several times too large, and even a large one may not be real."], "caution": "Some of these results are doubtful; see the notes after them.", "values": {"magnetic_order": "ferromagnetic", "kind_of_order_is_decided_in_this_method": false, "net_moment_μB_per_formula_unit": 2.08, "magnetisation_T": 0.22, "site_moments_μB": {"Ni1": 0.65, "Ni2": 0.44, "Ni3": 0.29, "Pt": 0.11}, "spin_polarisation_at_fermi_level_percent": -55, "with_spin_orbit": {"sizes_of_spin_moments_μB": {"Ni": {"from": 0.31, "to": 0.64}}, "net_spin_moment_μB_per_formula_unit": 2.14}, "without_it_on_the_same_k_points": {"sizes_of_spin_moments_μB": {"Ni": {"from": 0.33, "to": 0.68}}, "net_spin_moment_μB_per_formula_unit": 2.28}, "list_of_orders": [{"order": "parallel spins", "energy_meV_per_magnetic_atom": 0}, {"order": "spins opposed in all of the Ni2–Ni3 pairs at 2.56 Å, all of the Ni3–Ni3 pairs at 2.57 Å, none of the Ni1–Ni2 pairs at 2.63 Å, none of the Ni2–Ni2 pairs at 2.64 Å and all of the Ni1–Ni1 pairs at 5.85 Å", "energy_meV_per_magnetic_atom": 3.1}, {"order": "spins opposed in none of the Ni2–Ni3 pairs at 2.56 Å, none of the Ni3–Ni3 pairs at 2.57 Å, none of the Ni1–Ni2 pairs at 2.63 Å, all of the Ni2–Ni2 pairs at 2.64 Å and 1/3 of the Ni1–Ni1 pairs at 5.85 Å (0.2 to 0.6 μB on Ni)", "energy_meV_per_magnetic_atom": 12.6}]}, "structure": {"cell": {"a": 11.139, "b": 3.572, "c": 5.856, "beta": 108.15}, "sites": [["Ni", "2a", 0, 0, 0], ["Ni", "4i", 0.2244, 0, 0.3248], ["Ni", "4i", 0.3322, 0, 0.9969], ["Pt", "4i", 0.441, 0, 0.6718], ["Ga", "4i", 0.1239, 0, 0.6898]], "relaxed_in": "r²SCAN", "starting_structure": "a calculated one from the Alexandria database"}, "ground_state": {"method": "r²SCAN", "program": "dft", "energy_above_hull_meV_per_atom": 81}, "notes_on_the_results": {"notes": ["By their coarse meshes of k-points, the list's energies can be several meV off.", "The polarisation is averaged over about 0.1 eV, and is negative since it favours the minority spin.", "The magnetic order is undecided, since the lowest states are too close to rank with confidence. One of them has opposed spins and no net moment, and the values are for another.", "This is the lowest state found from 31 collinear starts. The list's distances and energies, per magnetic atom, are from rougher runs with fewer k-points, on the structure relaxed from parallel spins. With the two compared states relaxed and with the full k-points, the best other state lies 2.8 meV per magnetic atom higher. The list leaves out further states, from +12.8 up. The atoms that count as magnetic here are 3/5 of the Ni."]}}